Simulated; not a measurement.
{"formula": "Zn2InRuO6", "space_group": "C2/c", "property": "orbital make-up of the electronic states", "method": {"name": "r²SCAN, with Löwdin's projections of the states", "program": "our DFT code", "known_error": "In our tests on 61 crystals, our DFT code and VASP agreed within 0.05 eV on a centre and 1 point on a share nine times in ten, but another choice of orbitals often changes a share by 10 to 60% of itself, and typically moves a centre by 0.1 eV, or by 0.3 for an early metal's d and 0.7 for a metal's p."}, "notes": ["Our DFT code projects the states on free atoms' orbitals, made orthogonal by Löwdin's method, and our own script averages over energy, so counts and shares are approximate.", "A shell's centre is the mean energy of the middle 80% of its filled states, over all its element's atoms, and its marks are the means around their 10% and 90% points. Its count includes its share of the bonds, so a formally empty shell has one too.", "What a shell has below the lowest energy that is counted, as in the 2s bands of N, O and F, is left out, so its count can be short.", "In our tests against measurement (in arXiv:1505.05245 and arXiv:2007.11150), r²SCAN put the d states of Zn and Cd 1.6 to 3.2 eV too high.", "Energies are from the valence-band top, and states are counted down to −12 eV, or −17 for Zn 3d and In 5s. A shell may have gaps between its marks, so its centre is a mean and needn't be a level. Weight in a distant band can pull a mark far out, and the centre too.", "The shares of the highest filled and the lowest empty state are means over any states that are degenerate with them. Those within 0.3 eV can differ, since a flatter band nearby can outweigh that state.", "The rest of the states lies in shells that aren't named, such as most elements' outer s, or in no orbital, as between the atoms. Most metals' empty p shells aren't projected on, so their neighbours' counts and shares take in part of that weight.", "These states are calculated without spin–orbit coupling, which would split In 5p.", "The remaining notes are on the crystal's structure and ground state.", "A non-collinear magnetic order, of which none was calculated, may be lower.", "r²SCAN can choose the wrong magnetic order, or give one to a crystal that really has none."], "caution": "The crystal's structure or ground state is in some doubt; see the notes after the results.", "structure": {"cell": {"a": 9.605, "b": 9.169, "c": 5.449, "beta": 97.62}, "sites": [["Zn", "8f", 0.1819, 0.0942, 0.302], ["In", "4e", 0, 0.4104, 0.25], ["Ru", "4e", 0, 0.773, 0.25], ["O", "8f", 0.1059, 0.2443, 0.0764], ["O", "8f", 0.1126, 0.401, 0.6264], ["O", "8f", 0.1248, 0.0905, 0.6365]], "relaxed_in": "r²SCAN", "starting_structure": "a calculated one from the Alexandria database"}, "values": {"filled_shells": {"Zn 3d": {"electrons_per_atom": 9.9, "centre_eV": -5.08, "lower_mark_eV": -6.3, "upper_mark_eV": -2.8}, "In 5s": {"electrons_per_atom": 0.5, "centre_eV": -5.48, "lower_mark_eV": -7.0, "upper_mark_eV": -2.8}, "In 5p": {"electrons_per_atom": 0.7, "centre_eV": -4.19, "lower_mark_eV": -6.5, "upper_mark_eV": -1.8}, "Ru 4d": {"electrons_per_atom": 5.5, "centre_eV": -4.13, "lower_mark_eV": -6.7, "upper_mark_eV": -0.5}, "O 2p": {"electrons_per_atom": 5.0, "centre_eV": -3.33, "lower_mark_eV": -6.3, "upper_mark_eV": -1.1}}, "shares_within_0.3_eV_of_the_valence_band_top_percent": {"O 2p": 59, "Ru 4d": 34, "Zn 3d": 4, "In 5p": 1, "the rest": 3}, "shares_within_0.3_eV_of_the_conduction_band_bottom_percent": {"Ru 4d": 63, "O 2p": 28, "Zn 3d": 1, "In 5s": 1, "In 5p": 1, "the rest": 6}, "shares_of_the_highest_filled_state_percent": {"O 2p": 61, "Ru 4d": 32, "Zn 3d": 3, "In 5p": 1, "the rest": 2}, "shares_of_the_lowest_empty_state_percent": {"Ru 4d": 63, "O 2p": 26, "In 5s": 1, "In 5p": 1, "Zn 3d": 1, "the rest": 7}}, "ground_state": {"method": "r²SCAN", "program": "our DFT code", "energy_above_hull_meV_per_atom": 24, "magnetic_order": "antiferromagnetic"}, "notes_on_the_results": {"notes": ["The remaining notes are on the crystal's structure and ground state.", "Without a U, the gap in r²SCAN of a compound with moments on an open d shell can be several times too narrow.", "The ground state leaves out spin–orbit coupling, which is strong on Ru, and can change or remove the moments, and with them the order and any gap."]}, "run_times": {"this_property": ["Our DFT code, r²SCAN single point with density of states (40 atoms, 36 k-points, 441-point k-mesh for the density of states, spin-polarised): 2.7 min on 16 vCPUs (AMD EPYC)."]}}